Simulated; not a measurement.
{"formula": "Y3Pt4In2", "space_group": "C2/m", "property": "relaxed structure and formation energy", "method": {"name": "r²SCAN", "program": "our DFT code", "known_error": "On alloys and other crystals with few anions or none in our tests, it missed measured formation enthalpies by 0.05 eV per atom and volumes by 1.5% on average. Its competing phases and elements may have used any of our builds. Put on one zero, their energies agreed within 0.13 meV per atom in nine of ten, but about one magnetic run in fifty ended in another state."}, "notes": ["The values with spin–orbit coupling rest on a further run, with no atom moved. All the others leave it out. In our tests on six compounds, our DFT code and VASP differed by 0.01 eV per atom on average in the coupling's effect on the formation energy.", "The hull is built from a list of measured and predicted phases of these elements, in the same method. Most of those were relaxed by a learned potential and then loosely by DFT, which in a few left the potential's cell as it was.", "In our tests the cohesive energies of 22 transition metals missed by 0.4 eV per atom on average, and a compound carries its elements' errors in proportion.", "The states at the Fermi level are averaged over about 0.1 eV.", "A label such as Y1 counts that element's sites, in the structure's order.", "The formation energy is relative to hcp Y (ferromagnetic in r²SCAN, unlike the real metal; the moments lower that metal by about 40 meV per Y atom), fcc Pt and tetragonal In.", "Our list of phases has no other structure of this formula, so none was compared."], "caution": "Some of these results are doubtful; see the notes after them.", "values": {"formation_energy_eV_per_atom": -1.066, "energy_above_hull_meV_per_atom": 90, "cohesive_energy_eV_per_atom": 5.5, "band_gap_eV": 0.0, "states_at_fermi_level_per_eV_per_atom": 0.53, "unenhanced_sommerfeld_coefficient_mJ_per_K2_per_mol_of_atoms": 1.25, "density_g_per_cm3": 10.87, "volume_Å3_per_atom": 21.68, "magnetic_order": "none", "formation_energy_with_spin_orbit_eV_per_atom": -1.04, "band_gap_with_spin_orbit_eV": 0.0, "states_at_fermi_level_with_spin_orbit_per_eV_per_atom": 0.52, "dimensions_of_bonding": 3, "is_polar": false, "nearest_neighbours_Å": {"Pt–Pt": 2.69, "Pt–In": 2.73, "Y–Pt": 2.84}, "neighbours": {"Y1": "8 Pt (4 at 3.05, 2 at 3.08 and 2 at 3.54 Å) and 4 In at 3.44 Å", "Y2": "6 Pt at 2.84 to 3.10 Å, 4 In (1 at 3.26, 2 at 3.40 and 1 at 3.58 Å) and 1 Y at 3.29 Å", "Pt1": "2 Pt at 2.69 and 3.24 Å, 2 In at 2.76 Å and 6 Y (5 at 2.86 to 3.10 and 1 at 3.54 Å)", "Pt2": "3 In (2 at 2.73 and 1 at 2.74 Å), 4 Y (1 at 2.84, 2 at 3.05 and 1 at 3.08 Å) and 3 Pt (2 at 2.92 and 1 at 3.24 Å)", "In": "5 Pt (2 at 2.73, 1 at 2.74 and 2 at 2.76 Å) and 7 Y at 3.26 to 3.66 Å"}, "lowest_mixture_of_other_formulas": [{"formula": "YPtIn", "space_group": "P-62m", "share_of_atoms": 0.667, "formation_energy_eV_per_atom": -1.126, "structure_is_from": "the Materials Project"}, {"formula": "YPt2", "space_group": "Cmcm", "share_of_atoms": 0.333, "formation_energy_eV_per_atom": -1.216, "structure_is_from": "our own calculations"}], "energy_above_that_mixture_meV_per_atom": 90}, "structure": {"cell": {"a": 9.839, "b": 4.404, "c": 9.02, "beta": 93.24}, "sites": [["Y", "2a", 0, 0, 0], ["Y", "4i", 0.3734, 0, 0.6115], ["Pt", "4i", 0.0836, 0, 0.6233], ["Pt", "4i", 0.2977, 0, 0.9102], ["In", "4i", 0.3271, 0, 0.2146]], "relaxed_in": "r²SCAN", "before_relaxation": {"source": "a guess, made by putting other elements into a known structure and scaling its cell", "space_group": "C2/m", "cell": {"a": 10.712, "b": 4.406, "c": 8.621, "beta": 98.93}, "sites": [["Y", "2a", 0, 0, 0], ["Y", "4i", 0.3768, 0, 0.6201], ["Pt", "4i", 0.0852, 0, 0.6396], ["Pt", "4i", 0.2571, 0, 0.9132], ["In", "4i", 0.3224, 0, 0.2113]]}}, "notes_on_the_results": {"notes": ["DFT reaches this structure both by itself and after a learned potential has taken the relaxation's first steps. No distortion of lower symmetry was looked for, except any that an order of spins or orbitals brings, so the crystal may be unstable against one.", "The crystal's relaxation moved far from the starting structure.", "The YPt₂ in the mixture lies 45 meV per atom below a measured form, which is in space group Fd-3m (COD 2310882).", "No lower state came from starting with parallel or opposed spins."]}, "run_times": {"relaxation_and_ground_state": ["The learned potential PET-MAD, first guess at the structure, which DFT may not use (9 atoms): 10 s on 4 vCPUs (AMD EPYC).", "Our DFT code, r²SCAN single point, 8 runs (9 atoms): from 14 s (160 k-points, light settings) to 33 s (160 k-points, spin-polarised, light settings) on 4 vCPUs (AMD EPYC), summing to 2.8 min.", "Our DFT code, r²SCAN single point, 4 runs: from 9 s (9 atoms, 450 k-points) to 17 s (18 atoms, 80 k-points, spin-polarised, light settings) on 16 vCPUs (AMD EPYC), summing to 59 s.", "Our DFT code, r²SCAN relaxation, 3 runs (9 atoms): from 7 s (96 k-points, 4 steps) to 12 s (80 k-points, 7 steps) on 16 vCPUs (AMD EPYC), summing to 29 s.", "Our DFT code, r²SCAN single point with band energies (9 atoms, 240 k-points, bands at 324 k-points): 17 s on 16 vCPUs (AMD EPYC).", "Our DFT code, r²SCAN single point with density of states (9 atoms, 108 k-points, 864-point k-mesh for the density of states): 10 s on 16 vCPUs (AMD EPYC).", "Our DFT code, r²SCAN+SOC single point with density of states (9 atoms, 108 k-points, 864-point k-mesh for the density of states): 37 s on 16 vCPUs (AMD EPYC).", "Together these used 52 vCPU-minutes."]}}